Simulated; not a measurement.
{"formula": "BaSrAuGeSi2", "space_group": "Fmmm", "property": "optical response and colour of a metal", "method": {"name": "r²SCAN", "program": "dft", "known_error": "In our tests on 21 metals, its reflectance near 633 nm missed the measured one by 4 percentage points in the median, but by 19 to 28 in copper, TiN and AuAl₂, and in an earlier test by 38 in VN."}, "notes": ["The spectrum is that of independent particles, without local fields or spin–orbit coupling. The free electrons' damping isn't calculated, but taken as 0.1 eV. The transitions between bands are smeared by 0.1 eV, and their lifetimes, which would smooth peaks and dips, are left out.", "A reflectance is a flat surface's at normal incidence, and the colour is that of its mirror reflection in daylight. They and ε are means over polarisations. The film is free-standing and has that mean ε, and the sunlight is AM1.5G. The sphere is far smaller than the wavelength, and a value for a range is a mean over photon energy. The dip is the lowest clear local minimum from 390 to 750 nm, and its place is only rough."], "caution": "Some of these results are doubtful; see the notes after them.", "values": {"unscreened_plasma_energy_of_free_electrons_eV": null, "polarisation_of_plasmon_and_onset": "none, as they are those of the mean ε", "lowest_plasmon_eV": null, "interband_onset_eV": null, "reflectance_percent": {"450 nm": 41, "550 nm": 44, "633 nm": 42, "650 nm": 41}, "permittivity_at_633_nm": {"ε1": 10, "ε2": 18}, "dip_in_reflectance": {"wavelength_nm": 720, "reflectance_percent": 40}, "interband_ε2": {"0.5 eV": 8.1, "0.75 eV": 10, "1 eV": 25, "1.25 eV": 16, "1.5 eV": 15, "2 eV": 18, "3 eV": 12, "5 eV": 7.3}, "colour_CIELAB": {"L*": 72, "a*": -2, "b*": 2, "C*": 3}, "sunlight_absorbed_by_an_opaque_piece_percent": 56, "daylight_through_a_10_nm_film_percent": 27, "width_of_hyperbolic_range_eV": 0.0, "absorption_of_a_small_sphere_in_water_um2_per_um3": {"400 to 700 nm": 12, "700 to 1350 nm": 5.7}, "mean_interband_ε2_from_800_to_2500_nm": 15}, "structure": {"cell": {"a": 8.526, "b": 9.651, "c": 14.85}, "sites": [["Ba", "8f", 0.25, 0.25, 0.25], ["Sr", "8h", 0, 0.2454, 0], ["Au", "8i", 0, 0, 0.3432], ["Ge", "8i", 0, 0, 0.1619], ["Si", "16n", 0.2476, 0, 0.079]], "relaxed_in": "r²SCAN", "starting_structure": "a calculated one from the Open Quantum Materials Database"}, "ground_state": {"method": "r²SCAN", "program": "dft", "energy_above_hull_meV_per_atom": 17, "magnetic_order": "none"}, "notes_on_the_results": {"notes": ["In this method it is a semimetal, whose few free carriers depend on how the Fermi level is smeared. Their plasma energy comes out about 1.5 eV (2.1 along a, 1.1 along b and 1.0 along c), which is too rough to count as a value, and the plasmon gets none either.", "Up to 8 eV, the mean ε₂ of the transitions between bands has local peaks of 25 at 1.0 eV and 18 at 2.0 eV. It is already over 1 at 0.3 eV, the lowest energy that is looked at, so no onset is given.", "At 633 nm, by axis, ε is 11 + 25i along a, 5.3 + 3.7i along b and 14 + 24i along c. Depending on the polarisation, it reflects 53% along a, 21% along b and 52% along c, a contrast of 32 points.", "The absorption of a small sphere of it in water has no strong, clear peak between 0.5 and 5 eV, but rises to 67 μm² per μm³ by 5 eV. The sphere's plasmon needs ε₁ near −3.5 and a small ε₂.", "From 3.23 eV to 6.14 eV, ε₁ is negative for one polarisation and positive for another, and that is the widest of several such stretches. But to count as hyperbolic it has to be larger in size than ε₂ in both, and no such range is 0.05 eV wide. Within that stretch it comes nearest at 4.24 eV, where ε is −3.2 + 9.0i along a, 4.7 + 7.6i along b and −4.2 + 7.2i along c."]}, "run_times": {"this_property": ["r²SCAN single point with independent-particle optics (12 atoms, 180 k-points, 167 bands, k·p interpolation between the k-points): 2.5 min on 4 vCPUs (Intel Xeon)."]}}